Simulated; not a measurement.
{"formula": "Cu(O2)F", "space_group": "Pmn2_1", "property": "refractive index and optical absorption", "method": {"name": "r²SCAN by independent particles, moved to HSE06's gap, without excitons, local fields, phonons or spin–orbit coupling", "program": "dft", "known_error": "We have no test on magnets, and in our tests on 54 other crystals with direct gaps over 1.2 eV, it missed the refractive index measured below the gap by 3% on average."}, "notes": ["HSE06 can hold up moments and open a false gap in a compound of more than divalent copper that is really a metal.", "The onsets share the error of HSE06's gap. In our tests on nine magnetic oxides of copper, HSE06's gap was always wider than the measured one, by 1.4 eV on average.", "Coordinates of k are in the reciprocal axes of the conventional cell.", "The remaining notes are on the crystal's structure and ground state.", "r²SCAN can choose the wrong magnetic order, or give one to a crystal that really has none."], "caution": "Some of these results are doubtful; see the notes after them.", "structure": {"cell": {"a": 3.094, "b": 5.77, "c": 4.612}, "sites": [["Cu", "2a", 0, 0.206, 0], ["O", "2a", 0, 0.3977, 0.3384], ["O", "2a", 0, 0.622, 0.3078], ["F", "2a", 0, 0.9854, 0.6762]], "relaxed_in": "r²SCAN", "starting_structure": "a calculated one from the Alexandria database"}, "values": {"refractive_index_at_long_wavelengths": 3.46, "electronic_permittivity": 12.0, "refractive_index_at_589_nm": 2.5, "refractive_index_at_589_nm_by_polarisation": {"along a": 2.55, "along b": 3.25, "along c": 1.81}, "birefringence_at_long_wavelengths": 0.143, "birefringence_at_589_nm": 1.442, "abbe_number": null, "onset_of_direct_absorption_at_1_per_μm_eV": 1.34, "onset_above_band_gap_eV": 0.7, "onset_of_direct_absorption_at_10_per_μm_eV": 1.55, "direct_absorption_at_589_nm_per_μm": 48, "efficiency_of_an_ideal_solar_cell_0.5_μm_thick_by_direct_absorption_percent": 11.2}, "ground_state": {"method": "r²SCAN", "program": "dft", "energy_above_hull_meV_per_atom": 138, "magnetic_order": "antiferromagnetic"}, "notes_on_the_results": {"notes": ["Every transition is moved up by 1.06 eV, which makes the least direct gap 1.32 eV, as in HSE06. The band gap in HSE06 is 0.64 eV, and without phonons nothing is absorbed between the two.", "The transition across r²SCAN's least direct gap, at the zone-boundary point k = (0, 0, 0.5), is weak: its Kane energy 2|p|²/m is 0.06 eV, as a mean over polarisations (0.18 along a, 0.00 along b and 0.00 along c). No transition at that point up to 3.0 eV higher has a mean Kane energy of 1 eV.", "Some polarisation reaches 1 per μm at 1.32 eV, and at 1.42 eV all of them do, a spread of 0.10 eV. By axis, it is first reached at 1.32 eV along a, 1.42 eV along b and 1.39 eV along c.", "Up to 8 eV, the mean ε₂, smoothed by 0.1 eV, has peaks of 33 at 1.9 eV and 13 at 3.3 eV.", "Light of 589 nm lies above the direct gap, so the index there is the real part of a complex one, which we haven't tested and which can change fast with the wavelength. The mean index doesn't rise from 656 nm to 486, where it is 4.44 and 2.48, so it has no Abbe number.", "Sunlight (AM1.5G) offers 61.1 mA/cm² above the band gap of 0.64 eV, of which a film 500 nm thick on a mirror, with no reflection at its front, absorbs 34.7 by direct transitions. With only the radiative loss of a perfect absorber with that gap, a film's efficiency would be 11.2%. With so indirect a gap a real film also absorbs with a phonon's help, as silicon does, and could be far more efficient. That is as uncertain as the absorption near the edge.", "The shift exceeds the gap that it corrects, so the strength of the absorption near the edge is uncertain. Where that absorption is strong, the index is uncertain too, even at long wavelengths. In a magnet one shift for all transitions is crude, and those within an ion's own shell, which colour many such crystals, are missing. Local fields, which are strong in a molecule or a molecular ion, would lower the index most along its bonds, and can halve the birefringence.", "The remaining notes are on the crystal's structure and ground state.", "Without a U, the gap in r²SCAN of a compound with moments on an open d shell can be several times too narrow."]}, "run_times": {"this_property": ["HSE06 single point with band energies (8 atoms, 108 k-points, bands at 9 k-points, spin-polarised): 92 s on 16 vCPUs (Intel Xeon).", "PBEsol+U single point (8 atoms, 32 k-points, spin-polarised): 5 s on 4 vCPUs (AMD EPYC).", "HSE06 single point (8 atoms, 108 k-points, spin-polarised): 18 s on 16 vCPUs (AMD EPYC).", "r²SCAN single point with independent-particle optics (8 atoms, 432 k-points, 216-point k-mesh for the optics, 59 bands, k·p interpolation between the k-points, spin-polarised): 44 s on 4 vCPUs (AMD EPYC).", "r²SCAN single point with independent-particle optics (8 atoms, 432 k-points, 1 k-point for the optics, 10 empty bands, spin-polarised): 68 s on 4 vCPUs (AMD EPYC).", "Together these used 37 vCPU-minutes."]}}